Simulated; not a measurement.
{"formula": "Pd3Pt4Al2", "space_group": "C2/m", "property": "Bader charges", "method": {"name": "r²SCAN, with Bader's analysis of the density", "program": "our DFT code", "known_error": "In our tests on over 100 crystals, our DFT code's and VASP's mean charges of an element differed by 0.01 e in the median, and by about 0.3 e at most, in perchlorates, where our DFT code's match a calculation with all the electrons."}, "notes": ["Sites are numbered by element in the order of the structure's list, and are given only where an element's atoms differ by 0.05 e or more.", "A Bader charge is not an oxidation state: in a salt it's usually smaller, and in an alloy it also counts how the atoms share the space.", "Our own script averages the atoms' charges, and gives any maximum of the density on a bond between two like atoms of a non-metal or metalloid to those atoms.", "Electrons between the atoms, as in an electride, count as an atom's unless the density has a maximum there.", "The values leave out spin–orbit coupling."], "values": {"mean_charges_e": {"Pd": -0.27, "Pt": -0.83, "Al": 2.06}, "charges_of_unlike_sites_e": {"Pt1": -0.75, "Pt2": -0.9}, "mean_basin_volumes_Å3": {"Pd": 15.3, "Pt": 18.8, "Al": 5.7}}, "structure": {"cell": {"a": 8.55, "b": 3.966, "c": 8.173, "beta": 106.81}, "sites": [["Pd", "2a", 0, 0, 0], ["Pd", "4i", 0.3338, 0, 0.4525], ["Pt", "4i", 0.0037, 0, 0.6704], ["Pt", "4i", 0.3335, 0, 0.1107], ["Al", "4i", 0.3336, 0, 0.781]], "relaxed_in": "r²SCAN", "starting_structure": "a calculated one from the Alexandria database"}, "ground_state": {"method": "r²SCAN", "program": "our DFT code", "energy_above_hull_meV_per_atom": 54, "magnetic_order": "none"}, "run_times": {"this_property": ["Our DFT code, r²SCAN single point with Bader charges (9 atoms, 675 k-points): 14 s on 16 vCPUs (AMD EPYC)."]}}